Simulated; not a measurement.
{"material": "amorphous SiO₂/largely crystalline HfO₂ with an oxide layer of 75% Nb and 25% Be", "family": "dipole layers between amorphous silica and largely crystalline hafnia", "design": {"dopant": "Nb", "codopant": "Be", "share": 25}, "added_cations_1e14_per_cm2": {"Be": 1.81, "Nb": 5.44}, "method": "Learned potentials made this structure. NEP89 quenched the two films, and PET-MAD relaxed them, and then, with every mass set to 25 u, melted the middle of the stack at 5000 K, held it at 3200 K for 4.5 ps, cooled it to 1400 K in 9 ps and then to 100 K, and relaxed it. r²SCAN at 500 eV (PAW, Γ point, dipole correction) then relaxed it for up to 12 steps, towards 0.12 eV/Å. Atoms tagged 0 stayed where the potentials put them, and those tagged 2 moved as one body. The undoped stacks' and crystalline oxides' values were calculated beforehand in the DFT code, with the same PAW files. A threshold shift is the vacuum step of a blank, which is the same stack with a layer of HfO₂, less this stack's.", "check_against_measurements": "This method missed its check: for six elements, differences between mean shifts were 0.32 V off, where 0.25 was allowed and predicting no change gives 0.44. That supports a large change's direction, and not its size. The other quantities are unchecked. No measured shift was compared for Be. No measured shift was compared for Nb.", "limits": "There is no silicon channel, gate metal or fixed charge, and the layer was put at the interface by hand. The potentials have no explicit long-range electrostatics. PET-MAD's energies favour large dipoles more than r²SCAN's do, so it probably exaggerates differences between layers. The slab's free faces can set its gap. The melt's height is fixed by an assumed volume for each oxide, which the added thickness mostly repeats.", "note": "This is one small glass. Its step scatters from glass to glass by 0.6 to 1.2 V, depending on the layer, so only the mean of many is a prediction. A state's shares are as the DFT code divides it among the atoms, and another division would give other shares.", "zero_of_the_shifts": "The blank only adds HfO₂ to HfO₂, which should shift nothing, yet its vacuum step lies 0.26 ± 0.05 V from that of the stack with no layer, for an unknown cause. So the zero of these shifts is unsure by about that much, and those from the blank were mostly more negative than the measured ones. This layer's mean shift is negative from the blank and positive from the stack with no layer, so the calculation doesn't show which way it moves a threshold.", "threshold_shift_of_all_cells_V": {"mean": -0.161, "standard_error": 0.064, "cells": 128, "mean_from_the_stack_with_no_layer": 0.104}, "r2SCAN": {"vacuum_step_hafnia_less_silica_eV": -1.626, "slab_gap_eV": 3.098, "highest_filled_state_shares": {"Si": 0.0, "O": 0.94, "Hf": 0.04, "Be": 0.0, "Nb": 0.01}, "lowest_empty_state_shares": {"Si": 0.0, "O": 0.32, "Hf": 0.06, "Be": 0.0, "Nb": 0.62}, "threshold_shift_V": 0.1, "largest_force_left_eV_per_angstrom": 0.056, "dopants": {"Be": {"effective_coordination_number": 2.94, "oxygen_bond_angstrom": 1.537, "share_of_its_oxygens_on_Si": 0.4, "share_of_its_oxygens_on_Hf": 0.0}, "Nb": {"effective_coordination_number": 4.96, "oxygen_bond_angstrom": 1.938, "share_of_its_oxygens_on_Si": 0.12, "share_of_its_oxygens_on_Hf": 0.62}}, "Si_O_Si_bridges": 45, "oxygens_on_one_Si": 6, "O_O_bonds": 0}, "structure_from_the_learned_potentials": {"cell_angstrom": [10.5, 10.5, 29.0], "elements": "Si Si O O Si O Si O Si Si O O O O O O Si O O Si O O Si O O O O O Si O O O O Si O O Si Si O O Si O Si Si O O Si Si O O O O O O Si O O O O O O O Si O O Si O Si Si O O Si O O O Hf Hf O Hf Hf O Hf Hf O O O O O O Hf O O O O O O O O O Hf Hf O O O Hf Hf O O O Hf O O O O Hf O Hf O O Hf Hf O Hf Hf Hf Hf O O O O O Hf O Hf O O O O O Hf O O O Hf O O O Be O O O Nb O O O Nb Nb Nb Nb O O O O O O Be O Nb O", "tags": "1010111100011110001000011011000000011001111000111010100111000110000100011122122211121221221112212221211211121222212111221211212111222211212111221111111111111111111111111", "positions_angstrom": [[1.031, 3.95, 11.893], [3.743, 7.962, 6.113], [7.396, 8.402, 12.008], [6.683, 7.696, 8.008], [8.43, 7.125, 11.995], [1.105, 7.541, 9.513], [6.09, 8.512, 11.036], [2.733, 5.621, 9.13], [7.82, 4.75, 7.166], [2.595, 2.684, 7.442], [5.491, 1.182, 6.279], [2.267, 9.675, 11.028], [4.945, 5.447, 12.474], [6.317, 7.56, 19.003], [6.364, 9.677, 9.943], [7.615, 5.301, 8.684], [2.109, 6.927, 8.422], [10.08, 1.79, 8.279], [6.055, 7.012, 10.35], [6.416, 6.373, 8.892], [4.412, 10.348, 8.241], [3.906, 3.559, 7.761], [4.159, 0.345, 6.705], [4.715, 8.947, 11.814], [9.359, 4.341, 15.123], [9.396, 4.462, 7.002], [3.287, 0.541, 12.987], [4.438, 0.77, 10.66], [6.806, 7.455, 6.396], [1.114, 6.364, 7.29], [6.284, 1.548, 8.776], [2.072, 2.208, 8.878], [2.573, 7.153, 5.261], [4.028, 4.717, 8.882], [5.128, 5.672, 8.229], [0.401, 3.557, 10.416], [10.033, 7.971, 9.555], [6.64, 1.864, 7.21], [7.368, 5.939, 6.14], [1.418, 2.605, 12.757], [2.78, 2.024, 13.457], [0.066, 4.91, 12.763], [0.698, 10.108, 11.275], [9.496, 8.738, 6.468], [3.752, 9.564, 5.813], [1.523, 3.654, 6.769], [3.664, 10.215, 11.647], [0.586, 2.174, 9.535], [4.458, 4.072, 10.322], [0.493, 5.216, 5.073], [7.589, 5.89, 12.707], [6.892, 3.44, 6.933], [8.963, 1.473, 14.398], [9.544, 8.254, 8.029], [1.056, 6.641, 5.698], [9.057, 6.984, 10.468], [10.088, 9.337, 10.373], [0.524, 1.092, 10.692], [3.296, 7.754, 7.677], [2.926, 1.389, 6.552], [8.011, 1.134, 6.813], [0.295, 9.928, 12.797], [3.961, 4.317, 11.868], [10.473, 7.84, 5.516], [5.292, 7.533, 5.78], [9.605, 1.288, 6.785], [10.063, 10.273, 6.403], [5.392, 0.364, 9.418], [0.107, 3.94, 6.065], [7.954, 8.522, 5.926], [10.096, 2.412, 5.676], [6.156, 5.676, 13.526], [0.818, 9.254, 20.166], [8.285, 3.869, 18.861], [1.96, 4.049, 22.11], [8.679, 0.548, 23.492], [2.41, 1.943, 17.046], [4.678, 7.554, 21.917], [3.433, 0.55, 23.502], [6.094, 2.3, 22.391], [6.205, 5.985, 16.892], [7.103, 5.683, 18.716], [10.115, 4.276, 19.714], [9.93, 4.053, 21.906], [0.332, 2.377, 20.238], [9.929, 0.551, 21.91], [4.729, 2.304, 23.868], [5.922, 9.584, 20.272], [4.678, 0.554, 21.914], [0.846, 5.8, 22.392], [0.648, 4.707, 18.081], [5.684, 3.948, 18.263], [8.303, 1.064, 19.36], [9.927, 7.552, 21.907], [1.959, 7.552, 22.112], [5.78, 2.267, 20.243], [9.977, 2.303, 23.866], [7.537, 9.301, 23.916], [7.536, 5.796, 23.921], [4.493, 0.505, 19.7], [6.093, 9.3, 22.394], [8.949, 9.42, 14.632], [3.388, 5.674, 19.296], [2.286, 2.301, 23.927], [10.01, 7.516, 19.757], [10.121, 0.497, 19.826], [0.684, 5.86, 20.396], [2.287, 9.301, 23.926], [4.768, 2.037, 16.316], [3.431, 7.551, 23.503], [7.208, 0.55, 22.1], [4.679, 4.058, 21.916], [1.958, 0.551, 22.113], [8.844, 9.221, 20.042], [0.846, 2.3, 22.395], [6.594, 0.308, 14.988], [7.352, 9.356, 18.705], [5.764, 5.577, 20.269], [9.978, 9.297, 23.866], [8.682, 7.547, 23.493], [7.069, 2.308, 18.55], [7.535, 2.298, 23.915], [4.476, 7.432, 19.709], [2.18, 5.791, 17.44], [0.845, 9.3, 22.395], [5.044, 4.24, 16.274], [7.209, 4.051, 22.101], [1.165, 7.46, 18.406], [6.192, 8.854, 16.862], [0.794, 9.111, 16.585], [7.205, 7.548, 22.108], [3.431, 4.05, 23.503], [9.977, 5.798, 23.863], [8.682, 4.048, 23.491], [3.343, 2.213, 19.353], [8.717, 5.987, 19.898], [4.728, 5.801, 23.878], [5.954, 0.515, 18.146], [2.285, 5.801, 23.923], [4.311, 3.919, 19.81], [8.787, 7.742, 17.981], [1.152, 0.463, 18.4], [4.73, 9.303, 23.872], [6.091, 5.798, 22.399], [8.609, 10.163, 17.19], [7.663, 2.501, 16.649], [5.814, 7.063, 14.369], [9.835, 8.997, 13.422], [3.373, 9.239, 19.835], [9.208, 7.006, 15.506], [9.688, 7.449, 13.008], [5.257, 0.145, 16.187], [3.088, 3.868, 17.207], [4.242, 9.204, 15.381], [2.517, 1.924, 15.049], [9.299, 2.593, 15.77], [9.506, 8.725, 16.396], [10.241, 5.861, 14.451], [5.019, 7.549, 16.013], [6.095, 4.452, 14.585], [3.609, 7.768, 17.746], [3.43, 0.105, 17.599], [1.228, 5.951, 15.486], [0.369, 2.225, 16.682], [3.859, 5.908, 15.989], [8.098, 0.216, 14.613], [3.959, 3.049, 12.909], [2.01, 9.235, 18.348], [2.419, 4.796, 11.755]]}, "structure_after_r2SCAN": {"cell_angstrom": [10.5, 10.5, 29.0], "elements": "Si Si O O Si O Si O Si Si O O O O O O Si O O Si O O Si O O O O O Si O O O O Si O O Si Si O O Si O Si Si O O Si Si O O O O O O Si O O O O O O O Si O O Si O Si Si O O Si O O O Hf Hf O Hf Hf O Hf Hf O O O O O O Hf O O O O O O O O O Hf Hf O O O Hf Hf O O O Hf O O O O Hf O Hf O O Hf Hf O Hf Hf Hf Hf O O O O O Hf O Hf O O O O O Hf O O O Hf O O O Be O O O Nb O O O Nb Nb Nb Nb O O O O O O Be O Nb O", "tags": "1010111100011110001000011011000000011001111000111010100111000110000100011122122211121221221112212221211211121222212111221211212111222211212111221111111111111111111111111", "positions_angstrom": [[1.074, 3.977, 11.835], [3.743, 7.962, 6.113], [7.445, 8.429, 11.954], [6.683, 7.696, 8.008], [8.475, 7.153, 11.909], [1.13, 7.57, 9.509], [6.114, 8.525, 11.012], [2.731, 5.617, 9.128], [7.82, 4.75, 7.166], [2.595, 2.684, 7.442], [5.491, 1.182, 6.279], [2.316, 9.699, 10.933], [4.982, 5.479, 12.406], [6.487, 7.69, 18.794], [6.383, 9.674, 9.909], [7.615, 5.301, 8.684], [2.109, 6.927, 8.422], [10.08, 1.79, 8.279], [6.061, 7.02, 10.346], [6.416, 6.373, 8.892], [4.412, 10.348, 8.241], [3.906, 3.559, 7.761], [4.159, 0.345, 6.705], [4.742, 8.962, 11.792], [9.476, 4.456, 15.075], [9.396, 4.462, 7.002], [3.296, 0.556, 12.927], [4.479, 0.793, 10.649], [6.806, 7.455, 6.396], [1.114, 6.364, 7.29], [6.284, 1.548, 8.776], [2.072, 2.208, 8.878], [2.573, 7.153, 5.261], [4.028, 4.717, 8.882], [5.128, 5.672, 8.229], [0.417, 3.575, 10.38], [10.061, 7.992, 9.536], [6.64, 1.864, 7.21], [7.368, 5.939, 6.14], [1.464, 2.645, 12.718], [2.833, 2.049, 13.387], [0.095, 4.951, 12.665], [0.756, 10.118, 11.23], [9.496, 8.738, 6.468], [3.752, 9.564, 5.813], [1.523, 3.654, 6.769], [3.694, 10.226, 11.601], [0.588, 2.181, 9.524], [4.487, 4.053, 10.296], [0.493, 5.216, 5.073], [7.658, 5.896, 12.576], [6.892, 3.44, 6.933], [9.178, 1.561, 14.218], [9.544, 8.254, 8.029], [1.056, 6.641, 5.698], [9.075, 6.988, 10.392], [10.106, 9.348, 10.373], [0.537, 1.106, 10.686], [3.296, 7.754, 7.677], [2.926, 1.389, 6.552], [8.011, 1.134, 6.813], [0.425, 9.919, 12.762], [4.002, 4.335, 11.828], [10.473, 7.84, 5.516], [5.292, 7.533, 5.78], [9.605, 1.288, 6.785], [10.063, 10.273, 6.403], [5.407, 0.36, 9.403], [0.107, 3.94, 6.065], [7.954, 8.522, 5.926], [10.096, 2.412, 5.676], [6.236, 5.724, 13.394], [0.973, 9.37, 19.931], [8.462, 4.007, 18.574], [2.113, 4.176, 21.884], [8.832, 0.675, 23.266], [2.555, 2.053, 16.959], [4.831, 7.681, 21.69], [3.586, 0.677, 23.275], [6.247, 2.426, 22.165], [6.342, 6.127, 16.694], [7.27, 5.813, 18.496], [10.263, 4.392, 19.485], [10.083, 4.179, 21.68], [0.494, 2.498, 20.016], [10.082, 0.678, 21.684], [4.882, 2.43, 23.642], [6.061, 9.696, 20.055], [4.832, 0.681, 21.688], [0.999, 5.927, 22.166], [0.798, 4.825, 17.865], [5.863, 4.086, 18.065], [8.442, 1.231, 19.231], [10.08, 7.678, 21.68], [2.112, 7.679, 21.885], [5.917, 2.399, 20.028], [10.13, 2.43, 23.64], [7.69, 9.428, 23.689], [7.689, 5.923, 23.694], [4.649, 0.62, 19.476], [6.246, 9.427, 22.168], [9.008, 9.505, 14.488], [3.562, 5.814, 19.086], [2.439, 2.427, 23.701], [10.167, 7.63, 19.541], [10.261, 0.627, 19.596], [0.837, 5.982, 20.166], [2.44, 9.428, 23.7], [4.936, 2.17, 16.174], [3.584, 7.677, 23.277], [7.361, 0.677, 21.874], [4.832, 4.184, 21.69], [2.112, 0.677, 21.887], [9.004, 9.35, 19.843], [0.999, 2.427, 22.169], [6.738, 0.469, 14.745], [7.51, 9.481, 18.518], [5.926, 5.708, 20.05], [10.131, 9.423, 23.64], [8.835, 7.674, 23.266], [7.229, 2.441, 18.357], [7.688, 2.425, 23.689], [4.65, 7.566, 19.499], [2.33, 5.904, 17.23], [0.998, 9.426, 22.168], [5.168, 4.362, 16.109], [7.362, 4.177, 21.875], [1.345, 7.57, 18.197], [6.39, 9.004, 16.64], [0.969, 9.252, 16.399], [7.358, 7.675, 21.882], [3.584, 4.177, 23.276], [10.13, 5.924, 23.637], [8.835, 4.174, 23.265], [3.501, 2.336, 19.123], [8.871, 6.102, 19.694], [4.881, 5.928, 23.652], [6.133, 0.637, 17.945], [2.438, 5.928, 23.696], [4.474, 4.055, 19.591], [8.94, 7.876, 17.792], [1.345, 0.593, 18.215], [4.883, 9.43, 23.646], [6.244, 5.925, 22.173], [8.845, 10.324, 17.079], [7.824, 2.496, 16.456], [5.932, 7.143, 14.185], [9.898, 9.022, 13.311], [3.522, 9.356, 19.65], [9.392, 7.125, 15.405], [9.742, 7.493, 12.897], [5.444, 0.288, 15.986], [3.241, 3.998, 17.042], [4.414, 9.343, 15.198], [2.641, 1.96, 14.979], [9.464, 2.668, 15.614], [9.672, 8.873, 16.228], [10.355, 5.94, 14.334], [5.17, 7.682, 15.832], [6.241, 4.51, 14.451], [3.798, 7.923, 17.543], [3.618, 0.209, 17.435], [1.391, 6.03, 15.292], [0.512, 2.34, 16.573], [4.004, 6.044, 15.797], [8.244, 0.348, 14.399], [4.019, 3.069, 12.861], [2.173, 9.35, 18.149], [2.463, 4.818, 11.72]]}, "run_times": ["melt and quench of 2 cells with the learned potential PET-MAD, 64 runs (169 atoms): 3,645 to 6,798 s each on 4 vCPUs (AMD EPYC).", "r²SCAN relaxation, 128 runs (169 atoms): 113 to 1,267 s each on 16 vCPUs (AMD EPYC, Intel Xeon).", "HSE06 single point, 4 runs (169 atoms): 490 to 841 s each on 16 vCPUs (AMD EPYC, Intel Xeon)."]}